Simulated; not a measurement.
{"formula": "Ba3Pd3Au", "space_group": "C2/m", "property": "Bader charges", "method": {"name": "r²SCAN, with Bader's analysis of the density", "program": "our DFT code", "known_error": "In our tests on over 100 crystals, our DFT code's and VASP's mean charges of an element differed by 0.01 e in the median, and by about 0.3 e at most, in perchlorates, where our DFT code's match a calculation with all the electrons."}, "notes": ["Sites are numbered by element in the order of the structure's list, and are given only where an element's atoms differ by 0.05 e or more.", "A Bader charge is not an oxidation state: in a salt it's usually smaller, and in an alloy it also counts how the atoms share the space.", "Our own script averages the atoms' charges, and gives any maximum of the density on a bond between two like atoms of a non-metal or metalloid to those atoms.", "Electrons between the atoms, as in an electride, count as an atom's unless the density has a maximum there.", "The values leave out spin–orbit coupling."], "structure": {"cell": {"a": 11.709, "b": 4.592, "c": 16.208, "beta": 108.74}, "sites": [["Ba", "4i", 0.0386, 0, 0.2747], ["Ba", "4i", 0.1717, 0, 0.5762], ["Ba", "4i", 0.325, 0, 0.9035], ["Pd", "4i", 0.0518, 0, 0.9388], ["Pd", "4i", 0.3296, 0, 0.2784], ["Pd", "4i", 0.464, 0, 0.5744], ["Au", "4i", 0.3949, 0, 0.1291]], "relaxed_in": "r²SCAN", "starting_structure": "a calculated one from the Alexandria database"}, "values": {"mean_charges_e": {"Ba": 1.22, "Pd": -0.95, "Au": -0.82}, "charges_of_unlike_sites_e": {"Ba1": 1.2, "Ba2": 1.15, "Ba3": 1.31, "Pd1": -0.67, "Pd2": -1.04, "Pd3": -1.14}, "mean_basin_volumes_Å3": {"Ba": 28.7, "Pd": 30.4, "Au": 29.0}}, "ground_state": {"method": "r²SCAN", "program": "our DFT code", "energy_above_hull_meV_per_atom": 56, "magnetic_order": "none"}, "run_times": {"this_property": ["Our DFT code, r²SCAN single point with Bader charges (14 atoms, 225 k-points): 31 s on 16 vCPUs (AMD EPYC)."]}}